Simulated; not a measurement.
{"title": "Selective deposition: binding and first reactions of aniline on Mo(110), with half a layer of O in threefold hollows (2×1)", "notation": "A star marks what is bound to the surface.", "series": [{"series": "Selective deposition: aniline on each surface", "what_changes": "the surface"}, {"series": "Selective deposition: each inhibitor on Mo(110), with half a layer of O in threefold hollows (2×1)", "what_changes": "the inhibitor"}], "method": {"slab": "The slab was cut from the bulk crystal, with 4 atomic layers. The lowest 2 are held at the bulk's places. For this record DFT relaxed all but the 32 held atoms of the slab's 72 (Mo₆₄O₈), in a periodic cell of 10.89 by 10.89 Å at 109° (1.12 nm²) that is 27.5 Å high.", "dft": "Plane-wave PAW DFT, with a cutoff of 540 eV (around which the plane waves fade out), a 3×3 mesh of k-points centred on Γ, Gaussian smearing of 0.2 eV and a dipole correction. Each gas is one molecule in a box, at the same cutoff. Structures were converged on r²SCAN+rVV10's own forces, to 0.03 eV/Å unless a doubt says otherwise, by our optimiser, in which a learned potential only chooses the next point. Each energy is then a single point with a search for lower electronic states, magnetic ones included. The values in optB88-vdW, rev-vdW-DF2 and RPBE are such single points on r²SCAN+rVV10's structures, and not those methods' own minima or saddles. RPBE has no dispersion term, so can put a state that dispersion binds, as it does a large adsorbed molecule, far too high.", "search_for_poses": "Poses of the whole molecule were proposed by the learned potential PET-MAD-S 1.6.0 and another learned potential, from 240 starts and by brief heating. DFT relaxed 6 of the lowest. The bound state is the lowest that stayed whole, of those and of the reactions' own starts, and a lower one may exist.", "search_for_reactions": "The sorts of reaction were chosen by rule, from the molecule's groups and the face's sites. Each was searched with the potential PET-MAD (PET-MAD-S 1.6, learned from r²SCAN without spin), with D3(BJ) added, from many docked starts at a few sites of each kind and from the lowest poses, by climbing from half-made bonds and by driving them. DFT followed the likeliest paths of the likeliest sorts, going by their tops and by how firmly their products are held. A product is its own path's, and a lower one may lie at another site. A saddle has a negative curvature in DFT, and was followed down on both sides. No barrier was searched for between the gas, the bound state and a path's own start. A lower path, or another reaction altogether, may exist.", "warnings": "The optimiser's points go through the program's interface for dynamics, which can warn of a trajectory's energy whenever the search jumps to an unrelated structure. A real change of electronic state at a given structure shows against its single point, and is then listed as a doubt.", "states": "All of these are r²SCAN+rVV10's, unless a key names another method. An atom's number is its place in the cell, and a bonded neighbour is any atom within about 1.3 times the sum of the covalent radii, which at a saddle can be a mere contact. Energies count from the surface before the step, with any arriving gas far away. An imaginary wavenumber is from DFT's curvature along a direction that the optimiser's model gave, so its size is a lower limit. Where a molecule has no bound empty level, its LUMO is a state of its box. A d band's centre is taken from 10 eV below the Fermi level to 5 eV above. The dipole is the whole cell's, and is positive where its positive end is on top. Lists of vibrations hold the other atoms still, and so can give a smaller imaginary one. Positions are those of the molecule and the atoms that hold it, with the vacuum along +z."}, "known_errors": ["This method's transition states missed our check against measurements: r²SCAN+rVV10 put 18 of 19, mostly of small molecules on silicon and metals, lower against the gas than experiments do, and was off by 0.38 eV on average (76% of their mean size, or 3.7 decades in a rate at 250 °C), and rev-vdW-DF2 by 0.30 eV (59%). A second check judged r²SCAN+rVV10's mean errors by pass marks that we fixed beforehand. Its measurements are mostly of small molecules, and its desorptions mostly of weakly bound ones, near 200 K. The 55 free-energy barriers to desorption from metals were 22% off, mostly too high, which passes, but is no better than guessing one value for all (rev-vdW-DF2 was 30% off, mostly too low, and misses). Without Au and Ag r²SCAN+rVV10's error is 32%, which would miss. The 31 on bare oxides and graphite were 18% off, which passes (rev-vdW-DF2 was 29% off, and misses). The 20 prefactors of desorption were 1.5 decades off, mostly too high, which only just passes, but is no better than guessing one value for all. The 16 free-energy barriers to a first reaction on metals were 26% off, mostly too low, which misses (rev-vdW-DF2 was 26% off, mostly too low, and misses). The 14 free-energy barriers to a layer's decomposition on metals were 51% off, mostly too high, which misses, and is no better than guessing one value for all (rev-vdW-DF2 was 50% off, and misses). The worst was four times too high, in a perfect layer that left its fragments no free site, and 3 more layers gave no value. The 10 chances that a precursor reacts at a collision were 4.2 decades off, too high in 8, which misses, and is no better than guessing one value for all (rev-vdW-DF2 was 4.0 decades off, too high in 8, and misses). About half of those references are our estimates from the dose that saturates a face, whereas the calculation is for its best site. The 12 chances that H₂ or CH₄ reacts at a collision with a metal were 1.6 decades off, too high in 12, which passes (rev-vdW-DF2 was 1.0 decades off, too high in 10, and passes). The 43 full layers' densities were 27% off, which misses. On metals the outcome was right for 42 of 43 molecules that react on heating, and 18 of 27 that leave whole, which misses. Another 5 of its slowest cases hadn't ended. No rate was checked for a precursor of Mo, Ru or Hf, on a native oxide, or for any precursor on a layer.", "In r²SCAN+rVV10, 39 bound states moved by 0.02 eV on average (1% of the binding), and by 0.2 eV at most. The tops of 34 fastest reactions moved by 0.11 eV (11% of the barrier): four were lower by 0.1 to 0.5 eV, and three were higher, the worst by 0.8 and 1.2 eV. Once a slower reaction's top fell by 0.5 eV, which made it the fastest. Both searches share their potentials and their rules for sites, so they can miss the same path.", "Outside the rates, energies are electronic ones, extrapolated to no smearing, with no zero-point, thermal or entropy terms and no spin–orbit coupling. They hold for this slab and coverage, and the slab's size wasn't varied for this case.", "The face is one ideal slab, without steps, defects or impurities other than any that its description names, and it carries one such molecule in each cell.", "These are calculated steps on ideal slabs, and no forecast of whether or where a film grows, even where the methods agree. A rule that we built on such steps called 22 of 50 published cases of selective deposition rightly (44%), where always saying “no selectivity” gets 25."], "doubts": ["The pattern of O is borrowed from W(110)."], "binding": {"value": {"quantity": "adsorption energy, which is negative where it binds. With its sign turned it's the barrier to desorption, if none lies in the way of adsorption", "eV": {"r²SCAN+rVV10": -1.38, "optB88-vdW": -1.35, "rev-vdW-DF2": -1.22, "RPBE": 0.07}, "agreement": "The slab's 3 methods with dispersion agree on the sign, and span 0.16 eV, or 12% of r²SCAN+rVV10's value. RPBE, without dispersion, has the opposite sign to r²SCAN+rVV10."}, "relaxed_poses_above_the_lowest_in_r²SCAN+rVV10_eV": "0.00, 0.01, 0.01, 0.01, 0.34, 0.43. These are the relaxations' own energies, before any search for a lower magnetic state.", "held_by": "1 bond between its N and the face's Mo", "shortest_distances_Å": {"its N to the face's Mo": 2.4}, "its_most_stretched_bond": "N–C, by 3%", "states": {"the surface alone": {"bonded_neighbours_Å": {"Mo49": "O65 2.02, 10 Mo at 2.60 to 3.18"}, "bader_charges_e": {"Mo49": 0.37}, "work_function_eV": 5.17, "d_band_centres_from_the_fermi_level_eV": {"Mo49": -0.53}, "dipole_e_Å": -0.25}, "the free molecule": {"bonded_neighbours_Å": {"N73": "H80 1.01, H81 1.01, C74 1.39", "H81": "N73 1.01"}, "bader_charges_e": {"N73": -1.15, "H81": 0.39}, "homo_lumo_gap_eV": {"r²SCAN+rVV10": 4.29}}, "the bound molecule": {"bonded_neighbours_Å": {"Mo49": "O65 2.10, N73 2.40, 10 Mo at 2.60 to 3.27", "N73": "H81 1.02, H80 1.02, C74 1.44, Mo49 2.40", "H81": "N73 1.02"}, "bader_charges_e": {"Mo49": 0.52, "N73": -1.15, "H81": 0.41, "sum over the atoms from the gas": 0.15}, "work_function_eV": 4.22, "dipole_e_Å": 0.34}}, "vibrations": {"method": "r²SCAN+rVV10, harmonic, with imaginary wavenumbers written as negative", "moving_atoms": "C6H7NO", "zero_point_energy_less_the_reactants_eV": 0.07, "wavenumbers_per_cm": [3507, 3422, 3190, 3181, 3174, 3166, 3157, 1632, 1626, 1620, 1524, 1496, 1382, 1369, 1231, 1202, 1183, 1157, 1090, 1050, 1030, 1017, 1003, 982, 920, 853, 809, 759, 717, 633, 617, 540, 524, 521, 421, 414, 382, 373, 322, 179, 123, 103, 71, 43, 35]}, "positions_Å": "Mo49 3.48 5.17 12.78; N73 2.99 5.03 15.12; C74 2.93 6.30 15.79; C75 1.73 7.02 15.78; C76 1.70 8.30 16.33; C77 2.84 8.86 16.88; C78 4.02 8.12 16.92; C79 4.07 6.84 16.38; H80 2.16 4.47 15.29; H81 3.80 4.50 15.42; H82 0.83 6.56 15.40; H83 0.76 8.85 16.32; H84 2.82 9.86 17.28; H85 4.91 8.54 17.36; H86 4.99 6.27 16.39"}, "reactions": [{"sort": "scission of its N–H bond on the face's metal atoms", "equation": "aniline → NHPh* + H*, by N–H scission, on the face's metal atoms", "reacting_bonds": {"where_the_path's_search_began": "over one Mo atom", "bonds_to_break": ["N73–H81"], "pairs_that_the_search_drew_together": ["H81–Mo49", "N73–Mo49"]}, "outcome": "One saddle was found on the path.", "values": [{"quantity": "barrier, from the bound molecule to the highest saddle", "eV": {"r²SCAN+rVV10": 1.14, "optB88-vdW": 1.2, "rev-vdW-DF2": 1.1, "RPBE": 1.28}, "agreement": "The slab's 3 methods with dispersion span 0.10 eV, or 9% of r²SCAN+rVV10's value."}, {"quantity": "energy of the highest saddle, from the reactants apart", "eV": {"r²SCAN+rVV10": -0.24, "optB88-vdW": -0.15, "rev-vdW-DF2": -0.12, "RPBE": 1.35}, "agreement": "The slab's 3 methods with dispersion agree on the sign, and span 0.12 eV, or 50% of r²SCAN+rVV10's value. RPBE, without dispersion, has the opposite sign to r²SCAN+rVV10."}, {"quantity": "reaction energy with all the products on the surface, from the reactants apart", "eV": {"r²SCAN+rVV10": -1.77, "optB88-vdW": -1.54, "rev-vdW-DF2": -1.52, "RPBE": 0.23}, "agreement": "The slab's 3 methods with dispersion agree on the sign, and span 0.25 eV, or 14% of r²SCAN+rVV10's value. RPBE, without dispersion, has the opposite sign to r²SCAN+rVV10."}], "states": [{"state": "the path's start", "is": "a minimum", "energy_eV": -1.38, "lengths_Å": {"N73–H81": 1.02, "H81–Mo49": 2.75, "N73–Mo49": 2.4}, "bonded_neighbours_Å": {"Mo49": "O65 2.10, N73 2.40, 10 Mo at 2.61 to 3.27", "N73": "H81 1.02, H80 1.02, C74 1.44, Mo49 2.40", "H81": "N73 1.02"}, "bader_charges_e": {"Mo49": 0.52, "N73": -1.15, "H81": 0.41, "sum over the atoms from the gas": 0.15}, "work_function_eV": 4.22, "dipole_e_Å": 0.34}, {"state": "the saddle", "is": "a saddle", "energy_eV": -0.24, "lengths_Å": {"N73–H81": 1.4, "H81–Mo49": 1.89, "N73–Mo49": 2.32}, "imaginary_wavenumber_per_cm": 1408, "bonded_neighbours_Å": {"Mo49": "H81 1.89, O65 2.09, N73 2.32, 10 Mo at 2.57 to 3.18", "N73": "H80 1.02, C74 1.44, Mo61 2.27, Mo49 2.32", "H81": "Mo49 1.89"}, "bader_charges_e": {"Mo49": 0.53, "N73": -1.16, "H81": 0.03, "sum over the atoms from the gas": -0.23}, "work_function_eV": 4.36, "dipole_e_Å": 0.26, "other_bonds_since_the_reactants": "Mo61–N73 formed"}, {"state": "the path's end", "is": "a minimum", "energy_eV": -1.77, "lengths_Å": {"N73–H81": 2.7, "H81–Mo49": 2.63, "N73–Mo49": 2.19}, "bonded_neighbours_Å": {"Mo49": "O65 2.07, N73 2.19, 10 Mo at 2.61 to 3.22", "N73": "H80 1.02, C74 1.41, Mo61 2.17, Mo49 2.19", "H81": "Mo52 1.83, Mo64 1.93"}, "bader_charges_e": {"Mo49": 0.66, "N73": -1.23, "H81": -0.42, "sum over the atoms from the gas": -0.78}, "work_function_eV": 4.3, "dipole_e_Å": 0.28, "other_bonds_since_the_reactants": "Mo50–C75, Mo52–H81, Mo61–N73 and Mo64–H81 formed"}], "vibrations_at_its_top": {"method": "r²SCAN+rVV10, harmonic, with imaginary wavenumbers written as negative", "moving_atoms": "C6H7MoNO2", "zero_point_energy_less_the_reactants_eV": -0.13, "wavenumbers_per_cm": [3383, 3190, 3185, 3181, 3167, 3159, 1619, 1605, 1528, 1509, 1472, 1365, 1332, 1284, 1207, 1190, 1180, 1102, 1048, 1025, 1005, 991, 976, 923, 850, 823, 753, 718, 651, 629, 575, 543, 531, 517, 482, 429, 425, 405, 396, 385, 369, 235, 213, 181, 165, 155, 125, 105, 58, 30, -1410]}, "positions_Å": {"the saddle": "Mo49 3.52 5.16 12.68; Mo61 0.94 5.14 12.77; N73 2.26 5.08 14.63; C74 2.58 6.17 15.52; C75 1.70 7.26 15.64; C76 2.06 8.36 16.42; C77 3.28 8.38 17.08; C78 4.12 7.28 17.00; C79 3.78 6.17 16.23; H80 1.75 4.34 15.11; H81 3.21 4.13 14.24; H82 0.71 7.19 15.22; H83 1.37 9.19 16.50; H84 3.56 9.24 17.66; H85 5.06 7.28 17.53; H86 4.45 5.33 16.15", "the path's end": "Mo49 3.53 5.20 12.73; Mo50 2.63 7.81 12.67; Mo52 4.43 2.61 12.70; Mo61 0.93 5.13 12.78; Mo64 1.81 2.53 12.71; N73 2.25 5.41 14.48; C74 2.41 6.59 15.24; C75 1.50 7.66 15.11; C76 1.74 8.88 15.79; C77 2.86 9.02 16.58; C78 3.72 7.93 16.76; C79 3.50 6.73 16.11; H80 2.39 4.58 15.06; H81 3.19 2.92 14.01; H82 0.47 7.43 14.87; H83 1.01 9.67 15.70; H84 3.06 9.96 17.07; H85 4.58 8.03 17.40; H86 4.19 5.90 16.23"}}, {"sort": "scission of its N–H bond at the face's O", "equation": "aniline → NHPh* + H*, by N–H scission, with the H going to the face's O", "reacting_bonds": {"where_the_path's_search_began": "with the molecule's H brought to an O atom bonded to three Mo, and its N to a Mo atom bonded to ten Mo and one O", "bonds_to_form": ["H81–O65"], "bonds_to_break": ["N73–H81"], "pairs_that_the_search_drew_together": ["N73–Mo49"]}, "outcome": "One saddle was found on the path. The product has a lower form, which a learned potential found and DFT relaxed, and the way to it wasn't calculated. The reaction energy is that form's.", "values": [{"quantity": "barrier, from the bound molecule to the highest saddle", "eV": {"r²SCAN+rVV10": 0.87, "optB88-vdW": 0.87, "rev-vdW-DF2": 0.83, "RPBE": 0.99}, "agreement": "The slab's 3 methods with dispersion span 0.04 eV, or 5% of r²SCAN+rVV10's value."}, {"quantity": "energy of the highest saddle, from the reactants apart", "eV": {"r²SCAN+rVV10": -0.51, "optB88-vdW": -0.48, "rev-vdW-DF2": -0.38, "RPBE": 1.06}, "agreement": "The slab's 3 methods with dispersion agree on the sign, and span 0.13 eV, or 25% of r²SCAN+rVV10's value. RPBE, without dispersion, has the opposite sign to r²SCAN+rVV10."}, {"quantity": "reaction energy with all the products on the surface, from the reactants apart", "eV": {"r²SCAN+rVV10": -0.98, "optB88-vdW": -0.84, "rev-vdW-DF2": -0.76, "RPBE": 0.65}, "agreement": "The slab's 3 methods with dispersion agree on the sign, and span 0.22 eV, or 22% of r²SCAN+rVV10's value. RPBE, without dispersion, has the opposite sign to r²SCAN+rVV10."}], "states": [{"state": "the saddle", "is": "a saddle", "energy_eV": -0.51, "lengths_Å": {"H81–O65": 1.11, "N73–H81": 1.41, "N73–Mo49": 2.2}, "angles_deg": {"N73–H81–O65": 160}, "imaginary_wavenumber_per_cm": 519, "bonded_neighbours_Å": {"Mo49": "N73 2.20, 10 Mo at 2.52 to 3.30", "O65": "H81 1.11, Mo53 2.03, Mo54 2.04", "N73": "H80 1.02, C74 1.40, Mo49 2.20", "H81": "O65 1.11"}, "bader_charges_e": {"Mo49": 0.34, "O65": -1.17, "N73": -1.25, "H81": 0.59, "sum over the atoms from the gas": 0.18}, "work_function_eV": 4.49, "dipole_e_Å": 0.17, "other_bonds_since_the_reactants": "Mo49–O65 parted"}, {"state": "the settled product", "bonded_neighbours_Å": {"Mo49": "N73 2.16, O65 2.20, 10 Mo at 2.55 to 3.28", "O65": "H81 0.96, Mo53 2.12, Mo54 2.18, Mo49 2.20", "N73": "H80 1.02, C74 1.41, Mo49 2.16, Mo61 2.23", "H81": "O65 0.96"}, "bader_charges_e": {"Mo49": 0.55, "O65": -1.23, "N73": -1.25, "H81": 0.62}, "work_function_eV": 4.19, "dipole_e_Å": 0.36}]}, {"sort": "scission of one of its C–H bonds at the face's O", "equation": "aniline → C₆H₆N* + H*, by C–H scission, with the H going to the face's O", "reacting_bonds": {"where_the_path's_search_began": "at a C bonded to two C and one H, with the molecule's H brought to an O atom bonded to three Mo, and its C to a Mo atom bonded to ten Mo and one O", "bonds_to_form": ["H82–O65"], "bonds_to_break": ["C75–H82"], "pairs_that_the_search_drew_together": ["C75–Mo49"]}, "outcome": "One saddle was found on the path.", "values": [{"quantity": "barrier, from the bound molecule to the highest saddle", "eV": {"r²SCAN+rVV10": 1.15, "optB88-vdW": 1.23, "rev-vdW-DF2": 1.12, "RPBE": 1.36}, "agreement": "The slab's 3 methods with dispersion span 0.11 eV, or 10% of r²SCAN+rVV10's value."}, {"quantity": "energy of the highest saddle, from the reactants apart", "eV": {"r²SCAN+rVV10": -0.23, "optB88-vdW": -0.13, "rev-vdW-DF2": -0.1, "RPBE": 1.44}, "agreement": "The slab's 3 methods with dispersion agree on the sign, and span 0.13 eV, or 57% of r²SCAN+rVV10's value. RPBE, without dispersion, has the opposite sign to r²SCAN+rVV10."}, {"quantity": "reaction energy with all the products on the surface, from the reactants apart", "eV": {"r²SCAN+rVV10": -0.81, "optB88-vdW": -0.58, "rev-vdW-DF2": -0.58, "RPBE": 1.13}, "agreement": "The slab's 3 methods with dispersion agree on the sign, and span 0.23 eV, or 28% of r²SCAN+rVV10's value. RPBE, without dispersion, has the opposite sign to r²SCAN+rVV10."}], "states": [{"state": "the saddle", "is": "a saddle", "energy_eV": -0.23, "lengths_Å": {"H82–O65": 1.13, "C75–H82": 1.52, "C75–Mo49": 2.32}, "angles_deg": {"C75–H82–O65": 164}, "imaginary_wavenumber_per_cm": 812, "bonded_neighbours_Å": {"Mo49": "H82 2.15, C75 2.32, O65 2.39, 10 Mo at 2.57 to 3.22", "O65": "H82 1.13, Mo53 2.05, Mo54 2.07, Mo49 2.39", "C75": "C74 1.41, C76 1.41, Mo49 2.32", "H82": "O65 1.13, Mo49 2.15"}, "bader_charges_e": {"Mo49": 0.37, "O65": -1.17, "C75": -0.38, "H82": 0.5, "sum over the atoms from the gas": 0.19}, "work_function_eV": 4.02, "dipole_e_Å": 0.46, "other_bonds_since_the_reactants": "Mo50–N73 formed"}, {"state": "the path's end", "is": "a minimum", "energy_eV": -0.81, "lengths_Å": {"H82–O65": 0.97, "C75–H82": 2.92, "C75–Mo49": 2.34}, "bonded_neighbours_Å": {"Mo49": "O65 2.21, C75 2.34, 10 Mo at 2.53 to 3.23", "O65": "H82 0.97, Mo53 2.09, Mo54 2.16, Mo49 2.21", "C75": "C74 1.42, C76 1.42, Mo61 2.27, Mo49 2.34", "H82": "O65 0.97"}, "bader_charges_e": {"Mo49": 0.42, "O65": -1.24, "C75": -0.35, "H82": 0.61, "sum over the atoms from the gas": 0.23}, "work_function_eV": 3.77, "dipole_e_Å": 0.62, "other_bonds_since_the_reactants": "Mo50–N73 and Mo61–C75 formed"}]}, {"sort": "scission of one of its C–H bonds on the face's metal atoms", "equation": "aniline → C₆H₆N* + H*, by C–H scission, on the face's metal atoms", "reacting_bonds": {"where_the_path's_search_began": "at a C bonded to two C and one H, over one Mo atom", "bonds_to_break": ["C75–H82"], "pairs_that_the_search_drew_together": ["H82–Mo49", "C75–Mo49"]}, "outcome": "One saddle was found on the path. The product has a lower form, which a learned potential found and DFT relaxed, and the way to it wasn't calculated. The reaction energy is that form's.", "values": [{"quantity": "barrier, from the bound molecule to the highest saddle", "eV": {"r²SCAN+rVV10": 1.24, "optB88-vdW": 1.29, "rev-vdW-DF2": 1.18, "RPBE": 1.23}, "agreement": "The slab's 3 methods with dispersion span 0.11 eV, or 9% of r²SCAN+rVV10's value."}, {"quantity": "energy of the highest saddle, from the reactants apart", "eV": {"r²SCAN+rVV10": -0.14, "optB88-vdW": -0.06, "rev-vdW-DF2": -0.04, "RPBE": 1.3}, "agreement": "The slab's 3 methods with dispersion agree on the sign, and span 0.10 eV, or 71% of r²SCAN+rVV10's value. RPBE, without dispersion, has the opposite sign to r²SCAN+rVV10."}, {"quantity": "reaction energy with all the products on the surface, from the reactants apart", "eV": {"r²SCAN+rVV10": -1.18, "optB88-vdW": -0.97, "rev-vdW-DF2": -0.96, "RPBE": 0.56}, "agreement": "The slab's 3 methods with dispersion agree on the sign, and span 0.22 eV, or 19% of r²SCAN+rVV10's value. RPBE, without dispersion, has the opposite sign to r²SCAN+rVV10."}], "states": [{"state": "the saddle", "is": "a saddle", "energy_eV": -0.14, "lengths_Å": {"C75–H82": 1.58, "H82–Mo49": 1.79, "C75–Mo49": 2.28}, "imaginary_wavenumber_per_cm": 510, "bonded_neighbours_Å": {"Mo49": "H82 1.79, O65 2.12, C75 2.28, 10 Mo at 2.60 to 3.33", "C75": "C74 1.39, C76 1.40, Mo49 2.28", "H82": "Mo49 1.79, Mo61 1.96"}, "bader_charges_e": {"Mo49": 0.68, "C75": -0.21, "H82": -0.17, "sum over the atoms from the gas": -0.33}, "work_function_eV": 4.29, "dipole_e_Å": 0.29, "other_bonds_since_the_reactants": "Mo52–N73 and Mo61–H82 formed"}, {"state": "the settled product", "bonded_neighbours_Å": {"Mo49": "O65 2.09, C75 2.22, 10 Mo at 2.57 to 3.23", "C75": "C76 1.41, C74 1.41, Mo49 2.22, Mo61 2.58", "H82": "Mo50 1.88, Mo51 2.01, Mo62 2.06"}, "bader_charges_e": {"Mo49": 0.6, "C75": -0.34, "H82": -0.45}, "work_function_eV": 4.14, "dipole_e_Å": 0.38}]}], "rates": {"about": "Rates are by transition-state theory, from each named method's energies on r²SCAN+rVV10's structures, with a value for each temperature. The spread is the range of the methods' logarithms. rev-vdW-DF2 and optB88-vdW are close kin, so their agreement shows little. Gases are ideal, with their translation, rigid rotation, symmetry number and spin. Calculated vibrations are r²SCAN+rVV10's harmonic ones, of the whole molecule and of the surface's light atoms that it engages. A small imaginary one counts as real, and any under 50 cm⁻¹ is raised to that. Estimated vibrations come from a rule of ours, which turns a gas's rigid motions into soft vibrations and is fitted to calculated ones, so their prefactors are only typical ones. On 919 calculated states, most of them outside that fit, it misses the free energy's thermal part by 12% on average (about 13-fold in a rate at 280 °C), and by far more with bulky ligands, so it's shifted to match a like calculated state where there is one. Every site is taken to cover 0.2 nm², to match the calculated one, to ignore its neighbours and to trap each molecule that strikes it while it's empty. Desorption follows from that by detailed balance. “At once” marks a constant over kT/h, about 10¹³ s⁻¹, where this theory fails and no spread is given. A reaction's rate is how fast an unreacted site is converted for good, if that were its only reaction. A product can fall back until its by-product leaves, or until a further step uses it up, which is assumed to take a second. Only the time that a site spends unreacted is counted, so a rate can exceed that step's. An H atom that splits off an arriving molecule on a metal is assumed not to return. The rate includes the wait for a molecule, so it can't exceed the collisions, and methods that all reach that limit may still differ on the barrier. Tunnelling, other conformers and a weakly bound molecule's free gliding are left out, so the spread isn't the whole error. These are single steps on an ideal face, and not rates of growth.", "celsius": [150, 250, 350, 450], "gas_pressure_Pa": 10, "log10_collisions_with_a_site_per_second": [4.4, 4.4, 4.3, 4.3], "the_whole_molecule": {"vibrations": "calculated", "entropy_of_adsorption_J_per_mol_K_at_250_C_and_1_bar": -186, "desorption": {"log10_prefactor_per_second_at_250_C": 17.9, "arrhenius_activation_energy_eV_at_250_C": {"r²SCAN+rVV10": 1.25, "rev-vdW-DF2": 1.09, "optB88-vdW": 1.23}, "log10_rate_constant_per_second": {"r²SCAN+rVV10": [3.0, 5.8, 7.8, 9.1], "rev-vdW-DF2": [4.9, 7.4, 9.1, 10.2], "optB88-vdW": [3.3, 6.1, 8.0, 9.3], "spread": [1.9, 1.6, 1.3, 1.1]}}, "log10_share_of_sites_taken_if_it_did_not_react": {"r²SCAN+rVV10": [0.0, -1.5, -3.4, -4.8], "rev-vdW-DF2": [-0.6, -3.0, -4.7, -5.9], "optB88-vdW": [0.0, -1.7, -3.6, -5.0], "spread": [0.6, 1.5, 1.3, 1.1]}}, "reactions": [{"equation": "aniline → NHPh* + H*, by N–H scission, on the face's metal atoms", "note": "By r²SCAN+rVV10 at 350 °C its H could return within a second, so its rate holds only if that H is carried off.", "vibrations": "calculated", "over_its_transition_state_from_the_bound_molecule": {"log10_prefactor_per_second_at_250_C": 12.7, "arrhenius_activation_energy_eV_at_250_C": {"r²SCAN+rVV10": 0.96, "rev-vdW-DF2": 0.92, "optB88-vdW": 1.03}, "log10_rate_constant_per_second": {"r²SCAN+rVV10": [1.2, 3.4, 4.9, 6.0], "rev-vdW-DF2": [1.7, 3.8, 5.2, 6.3], "optB88-vdW": [0.5, 2.8, 4.4, 5.5], "spread": [1.2, 1.0, 0.8, 0.8]}}, "log10_reverse_rate_constant_per_second": {"r²SCAN+rVV10": [-4.7, -1.2, 1.1, 2.8], "rev-vdW-DF2": [-3.1, 0.0, 2.2, 3.8], "optB88-vdW": [-3.0, 0.2, 2.3, 3.9], "spread": [1.7, 1.4, 1.2, 1.1]}, "log10_chance_that_a_colliding_molecule_reacts_before_it_leaves": {"r²SCAN+rVV10": [-1.7, -2.4, -2.9, -3.1], "rev-vdW-DF2": [-3.2, -3.6, -3.8, -4.0], "optB88-vdW": [-2.8, -3.3, -3.6, -3.8], "spread": [1.5, 1.2, 0.9, 0.9]}, "log10_rate_per_site_per_second_if_it_were_the_only_reaction": {"r²SCAN+rVV10": [1.2, 1.9, 1.5, 1.2], "rev-vdW-DF2": [1.1, 0.8, 0.5, 0.3], "optB88-vdW": [0.4, 1.1, 0.8, 0.6], "spread": [0.8, 1.1, 1.0, 0.9]}}, {"equation": "aniline → NHPh* + H*, by N–H scission, with the H going to the face's O", "note": "By r²SCAN+rVV10 at 150 °C its product mostly falls back, so its rate rests on the assumed further step, and would be higher if that is quicker.", "vibrations": "calculated and estimated", "over_its_transition_state_from_the_bound_molecule": {"log10_prefactor_per_second_at_250_C": 12.7, "log10_rate_constant_per_second": {"r²SCAN+rVV10": [4.4, 6.0, 7.1, 7.9], "rev-vdW-DF2": [4.8, 6.3, 7.3, 8.1], "optB88-vdW": [4.3, 5.9, 7.0, 7.8], "spread": [0.5, 0.4, 0.3, 0.3]}}, "log10_rate_per_site_per_second_if_it_were_the_only_reaction": {"r²SCAN+rVV10": [-4.0, -4.9, -6.4, -7.5], "rev-vdW-DF2": [-5.2, -6.9, -8.2, -9.0], "optB88-vdW": [-5.4, -6.2, -7.5, -8.5], "spread": [1.4, 2.0, 1.8, 1.5]}}, {"equation": "aniline → C₆H₆N* + H*, by C–H scission, with the H going to the face's O", "note": "By r²SCAN+rVV10 at 150 °C its product mostly falls back, so its rate rests on the assumed further step, and would be higher if that is quicker.", "vibrations": "calculated and estimated", "over_its_transition_state_from_the_bound_molecule": {"log10_prefactor_per_second_at_250_C": 12.7, "log10_rate_constant_per_second": {"r²SCAN+rVV10": [1.1, 3.3, 4.8, 5.9], "rev-vdW-DF2": [1.4, 3.5, 5.0, 6.1], "optB88-vdW": [0.1, 2.5, 4.2, 5.4], "spread": [1.3, 1.0, 0.8, 0.7]}}, "log10_rate_per_site_per_second_if_it_were_the_only_reaction": {"r²SCAN+rVV10": [-6.1, -6.5, -7.8, -8.7], "rev-vdW-DF2": [-7.5, -8.8, -9.7, -10.3], "optB88-vdW": [-8.5, -8.7, -9.6, -10.3], "spread": [2.4, 2.3, 1.9, 1.6]}}, {"equation": "aniline → C₆H₆N* + H*, by C–H scission, on the face's metal atoms", "note": "By r²SCAN+rVV10 at 150 °C its H could return within a second, so its rate holds only if that H is carried off.", "vibrations": "calculated and estimated", "over_its_transition_state_from_the_bound_molecule": {"log10_prefactor_per_second_at_250_C": 12.6, "log10_rate_constant_per_second": {"r²SCAN+rVV10": [-0.3, 2.1, 3.8, 5.1], "rev-vdW-DF2": [0.3, 2.7, 4.3, 5.4], "optB88-vdW": [-1.0, 1.6, 3.3, 4.6], "spread": [1.3, 1.1, 1.0, 0.8]}}, "log10_rate_per_site_per_second_if_it_were_the_only_reaction": {"r²SCAN+rVV10": [-0.3, 0.7, 0.4, 0.2], "rev-vdW-DF2": [-0.2, -0.3, -0.4, -0.5], "optB88-vdW": [-1.1, -0.1, -0.3, -0.4], "spread": [0.9, 1.0, 0.8, 0.7]}}]}, "run_times": ["placing of the adsorbate's starts, by geometry alone: 3 s on 4 vCPUs (AMD EPYC).", "relaxations with a learned potential, and not DFT, 2 runs (86 atoms): 2 to 37 s each on one shared H100.", "anneals by molecular dynamics, and relaxations with a learned potential, and not DFT, 5 runs (86 atoms): 27 to 72 s each on one shared H100.", "search for poses with the learned potential PET-MAD-S 1.6.0 and D3 (86 atoms): 852 s on 16 vCPUs (Intel Xeon).", "r²SCAN+rVV10 relaxation, with the learned potential PET-MAD choosing the steps, 15 runs (72 to 86 atoms): 155 to 671 s each on 16 vCPUs (AMD EPYC, Intel Xeon).", "r²SCAN+rVV10 single point, with a search for lower electronic states, 22 runs (72 to 86 atoms): 620 to 1,935 s each on 16 vCPUs (AMD EPYC, Intel Xeon).", "r²SCAN+rVV10 relaxation of a molecule in the DFT code, with the learned potential PET-MAD choosing the steps (14 atoms): 25 s on 8 vCPUs (AMD EPYC).", "r²SCAN+rVV10 single point of a molecule in the DFT code, with a search for lower electronic states (14 atoms): 39 s on 8 vCPUs (AMD EPYC).", "search for the step's paths with the learned potential PET-MAD and D3(BJ), 4 runs (86 atoms): 1,747 to 2,125 s each on 16 vCPUs (AMD EPYC, Intel Xeon).", "r²SCAN+rVV10 search for saddles and their ends in the DFT code, with the learned potential PET-MAD choosing the steps, 4 runs (86 atoms): 2,629 to 8,342 s each on 32 vCPUs (Intel Xeon).", "rev-vdW-DF2 single point, with a search for lower electronic states, 4 runs (72 to 86 atoms): 318 to 565 s each on 16 vCPUs (AMD EPYC).", "optB88-vdW single point, with a search for lower electronic states, 4 runs (72 to 86 atoms): 366 to 1,147 s each on 16 vCPUs (AMD EPYC, Intel Xeon).", "RPBE single point, with a search for lower electronic states, 4 runs (72 to 86 atoms): 279 to 863 s each on 16 vCPUs (AMD EPYC, Intel Xeon).", "rev-vdW-DF2 single point of a molecule in the DFT code, with a search for lower electronic states (14 atoms): 20 s on 8 vCPUs (AMD EPYC).", "optB88-vdW single point of a molecule in the DFT code, with a search for lower electronic states (14 atoms): 19 s on 8 vCPUs (AMD EPYC).", "RPBE single point of a molecule in the DFT code, with a search for lower electronic states (14 atoms): 17 s on 8 vCPUs (AMD EPYC).", "rev-vdW-DF2 single points on 3 structures in the DFT code, with a search for lower electronic states, 4 runs (86 atoms): 1,073 to 4,310 s each on 16 vCPUs (AMD EPYC, Intel Xeon).", "optB88-vdW single points on 3 structures in the DFT code, with a search for lower electronic states, 4 runs (86 atoms): 1,344 to 4,305 s each on 16 vCPUs (AMD EPYC, Intel Xeon).", "RPBE single points on 3 structures in the DFT code, with a search for lower electronic states, 4 runs (86 atoms): 1,392 to 2,274 s each on 16 vCPUs (AMD EPYC, Intel Xeon).", "r²SCAN+rVV10 force constants by finite differences in the DFT code, 11 runs (72 to 86 atoms): 896 to 8,905 s each on 16 vCPUs (AMD EPYC, Intel Xeon).", "r²SCAN+rVV10 force constants by finite differences in the DFT code (14 atoms): 373 s on 8 vCPUs (AMD EPYC)."]}